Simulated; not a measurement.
{"formula": "Mg3TeSe2", "space_group": "Cc", "property": "lattice thermal conductivity", "of": {"temperature_K": 300}, "method": {"name": "the phonons' Boltzmann equation with three-phonon, four-phonon and isotope scattering, and wave-like tunnelling between branches, on forces from r²SCAN+rVV10", "program": "The DFT code, phono3py 4.13 and FourPhonon 1.3, with our own scripts for the force constants", "known_error": "In our test of r²SCAN near 300 K on 44 crystals that are bonded in three dimensions, it lay typically 13% above single crystals' measured values and 50% above polycrystals', and one in ten was off by a factor of 2."}, "notes": ["Te and Se are ordered here on sites with like surroundings, over which a real sample may mix them at random. The conductivity is the ordered model's. Scattering by disorder is left out, so the disordered alloy's may be several times lower, above all where it mixes unlike masses.", "The conductivity is a mean over directions, for the perfect lattice as it is at 0 K, whether or not that survives to this temperature.", "The force constants were fitted to the forces in 142 randomly displaced supercells, with Born charges found by perturbation theory with r²SCAN.", "The strongest bonds set the cubic forces' share, which says little of a loosely held atom.", "The carriers' medians are weighted by the heat that each mode carries, and that of the free path needn't be the product of the other two. These medians follow whichever modes still carry the heat, so more scattering can raise them.", "Branches are counted from the lowest at each wavevector.", "The phonons' mesh has 810 wavevectors, and a listed mode's share of the heat is that of all its equivalent wavevectors together. The modes nearest Γ also stand for the longer waves that the mesh misses, so their shares, and those of the lowest frequencies, depend on the mesh.", "Tunnelling between branches is in the conductivity, and is left out of the shares of the heat and of the medians.", "The grains' walls are taken to scatter every phonon. The values by axis within one grain have the bulk crystal's tunnelling.", "An element's sites are numbered in the order in which the structure lists them.", "Wavevectors q are in the reciprocal axes of the conventional cell. After ≡ comes the shortest equivalent one.", "The values leave out spin–orbit coupling.", "The remaining notes are on the crystal's structure and ground state.", "The gap in r²SCAN+rVV10 is typically 20 to 30% too narrow, by our tests.", "With spin–orbit coupling a gap in r²SCAN+rVV10 is usually too narrow, so it needn't be nearer the real one than the gap without."], "structure": {"cell": {"a": 7.461, "b": 12.939, "c": 7.452, "beta": 109.3}, "sites": [["Mg", "4a", 0, 0.0824, 0], ["Mg", "4a", 0.0262, 0.239, 0.5018], ["Mg", "4a", 0.031, 0.4057, 0.0222], ["Te", "4a", 0.3934, 0.086, 0.1308], ["Se", "4a", 0.3928, 0.2544, 0.6339], ["Se", "4a", 0.3947, 0.4175, 0.1332]], "relaxed_in": "r²SCAN+rVV10", "starting_structure": "a calculated one from the Alexandria database"}, "values": {"conductivity_W_per_m_K": 9.6, "conductivity_by_axis_W_per_m_K": {"a": 10, "b": 8.7, "c": 10}, "isotopically_pure_conductivity_W_per_m_K": 10, "conductivity_in_100_nm_grains_W_per_m_K": 4.7, "conductivity_by_axis_within_one_100_nm_grain_W_per_m_K": {"a": 4.9, "b": 4.2, "c": 5.1}, "frequency_below_which_heat_is_carried_in_100_nm_grains_cm-1": {"50%": 54, "90%": 107}, "percent_of_heat_by_the_lowest_three_branches_in_100_nm_grains": 48, "lattice_thermal_diffusivity_mm2_per_s": 7.1, "isochoric_heat_capacity_MJ_per_m3_K": 1.35, "heat_carriers": {"median_free_path_nm": 110, "median_speed_km_per_s": 2.2, "median_lifetime_ps": 47, "percent_of_heat_capacity_that_carries_half_the_heat": 1.3}, "frequency_below_which_heat_is_carried_cm-1": {"50%": 38, "90%": 91}, "percent_of_heat_by_frequency_cm-1": {"0 to 20": 13, "20 to 40": 40, "40 to 60": 21, "60 to 80": 10, "80 to 100": 9, "100 to 120": 3, "over 120": 3}, "percent_of_heat_by_branch": {"1": 22, "2": 27, "3": 21, "4": 3, "5": 3, "6": 2, "7 to 36": 22}, "modes_that_carry_the_most_heat": [{"branch": 3, "at": "q = (1/9, 0, 0)", "equivalent_wavevectors": 2, "frequency_cm-1": 25, "speed_km_per_s": 4.8, "lifetime_ps": 180, "percent_of_heat": 2.3}, {"branch": 3, "at": "q = (0, 1/5, 0)", "equivalent_wavevectors": 2, "frequency_cm-1": 23, "speed_km_per_s": 4.4, "lifetime_ps": 190, "percent_of_heat": 2.1}, {"branch": 3, "at": "q = (0, 1/5, 1/9)", "equivalent_wavevectors": 4, "frequency_cm-1": 32, "speed_km_per_s": 4.2, "lifetime_ps": 120, "percent_of_heat": 2.0}, {"branch": 3, "at": "q = (0, 0, 1/9)", "equivalent_wavevectors": 2, "frequency_cm-1": 26, "speed_km_per_s": 4.7, "lifetime_ps": 160, "percent_of_heat": 2.0}, {"branch": 3, "at": "q = (1/9, 1/5, 0)", "equivalent_wavevectors": 4, "frequency_cm-1": 32, "speed_km_per_s": 4.3, "lifetime_ps": 110, "percent_of_heat": 1.9}, {"branch": 2, "at": "q = (0, 1/5, 0)", "equivalent_wavevectors": 2, "frequency_cm-1": 14, "speed_km_per_s": 2.7, "lifetime_ps": 380, "percent_of_heat": 1.7}, {"branch": 2, "at": "q = (1/9, 1/5, 0)", "equivalent_wavevectors": 4, "frequency_cm-1": 19, "speed_km_per_s": 2.7, "lifetime_ps": 210, "percent_of_heat": 1.6}, {"branch": 3, "at": "q = (1/9, 1/5, −1/9)", "equivalent_wavevectors": 4, "frequency_cm-1": 37, "speed_km_per_s": 4.5, "lifetime_ps": 76, "percent_of_heat": 1.5}], "heat_capacity_weighted_anharmonic_linewidth_percent_of_frequency": 0.7, "cubic_forces_at_classical_thermal_displacements_percent_of_harmonic": 22, "four_phonon_percent_of_heat_carrying_phonons_scattering": 14, "tunnelling_percent_of_conductivity": 1}, "ground_state": {"method": "r²SCAN+rVV10", "program": "dft", "energy_above_hull_meV_per_atom": 27, "magnetic_order": "none"}, "notes_on_the_results": {"notes": ["The conductivity would be 18% higher without four-phonon scattering, and 1% lower in the relaxation-time approximation.", "Our own correction for the longest sound waves, which phono3py's mesh samples poorly, gives 11% of the conductivity.", "By the fitted force constants, the lowest optical mode at Γ is 48 cm⁻¹, moving the atoms mostly along a, with 51% of its kinetic energy on Te, 31% on Se (18% on Se1 and 13% on Se2) and 19% on Mg; and the lowest mode of the waves that double the cell, at the zone-boundary point q = (1, 0, 0) ≡ (0, 1, 0), is 37 cm⁻¹, with 62% of its kinetic energy on Te, 21% on Se (19% on Se2) and 17% on Mg (10% on Mg3). Under 40 cm⁻¹ the fit can be off by tens of cm⁻¹, and can hide a weak instability.", "A separate calculation of its harmonic spectrum, by frozen waves, found no imaginary mode at its own wavevectors."]}, "run_times": {"this_property": ["Drawing of randomly displaced supercells: 1 s on 4 vCPUs (Intel Xeon).", "r²SCAN+rVV10 single point, 146 runs: from 7 s (36 atoms, 6 k-points) to 45 s (60 atoms, 12 k-points) on 16 vCPUs (AMD EPYC), summing to 44 min.", "r²SCAN DFPT permittivity and Born charges with their ground state (12 atoms, 60 k-points, further k-points of its own for the field's response): 62 s on 16 vCPUs (AMD EPYC).", "phono3py and FourPhonon, phonon Boltzmann transport with three-phonon scattering and randomly sampled four-phonon processes, after a fit of force constants to given forces (12 atoms, 810 three-phonon q-points): 9.4 min on 16 vCPUs (AMD EPYC).", "Together these used 15 vCPU-hours."]}}